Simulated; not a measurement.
{"formula": "Cu2CdSiTeS3", "space_group": "Cm", "property": "Seebeck coefficient against doping and temperature", "of": {"carriers": "holes"}, "method": {"name": "Boltzmann equation at a constant relaxation time, on HSE06's bands with spin–orbit coupling, as our own script fitted them to its levels and r²SCAN's", "program": "The DFT code and BoltzTraP2 26.3.1", "known_error": "In our only tests with gaps over 1 eV in r²SCAN, on three oxides and TiCoSb, whose gaps reach 2.2 eV, it fell short of all 14 measured coefficients, typically by a third."}, "notes": ["BoltzTraP2 interpolated the bands from 524 k-points that symmetry leaves distinct, and misses further points near the edges by about 1 meV.", "Each mass is that of one parabolic band with as many holes and the same conductivity or Seebeck coefficient.", "The values without an axis are for grains of all orientations side by side. In so low a symmetry the axes are the conductivity's principal ones, which are found anew at each doping and temperature.", "While one sign of carrier conducts, the coefficient depends on how the relaxation time changes with energy, and not on its length. The second set of values has scattering in proportion to the density of states, which in doped crystals missed measurements by more, nearly always falling short, and sometimes had the wrong sign.", "The highest power factor is sought among the dopings of 10¹⁷ to 10²¹ per cm³ that give the coefficient the carriers' own sign, and leave the Fermi level within 0.5 eV of the gap.", "Doping only moves the Fermi level in the static crystal's bands, which is crude at 10²¹ per cm³. Phonon drag and polarons are left out, and whether the crystal can be so doped or so heated isn't calculated.", "The remaining notes are on the crystal's structure and ground state.", "r²SCAN puts Cu's and Ag's filled d levels too high, so such a compound's gap is typically 0.6 to 1.1 eV too narrow, and can close."], "caution": "Some of these results are doubtful; see the notes after them.", "structure": {"cell": {"a": 7.997, "b": 7.938, "c": 6.551, "beta": 125.76}, "sites": [["Cu", "4b", 0, 0.2243, 0], ["Cd", "2a", 0.4897, 0, 0.4568], ["Si", "2a", 0.9613, 0, 0.4619], ["Te", "2a", 0.3454, 0, 0.7517], ["S", "2a", 0.8821, 0, 0.7249], ["S", "4b", 0.3495, 0.2834, 0.2149]], "relaxed_in": "r²SCAN", "starting_structure": "a calculated one from the Open Quantum Materials Database"}, "values": {"net_doping_per_cm3": [1e+18, 1e+19, 1e+20, 1e+21], "seebeck_coefficient_microvolt_per_K": {"300 K": [589, 392, 203, 65], "600 K": [682, 484, 289, 116], "900 K": [733, 535, 338, 153]}, "seebeck_coefficient_with_scattering_by_density_of_states_microvolt_per_K": {"300 K": [524, 328, 148, 36], "600 K": [622, 424, 232, 73], "900 K": [676, 478, 282, 104]}, "seebeck_coefficient_by_axis_microvolt_per_K": {"best conducting": {"300 K": [591, 394, 206, 64], "600 K": [683, 485, 290, 114], "900 K": [730, 532, 335, 147]}, "second": {"300 K": [576, 378, 186, 60], "600 K": [666, 468, 274, 111], "900 K": [724, 526, 330, 152]}, "third": {"300 K": [617, 420, 234, 80], "600 K": [716, 518, 321, 141], "900 K": [770, 572, 374, 188]}}, "conductivity_over_relaxation_time_1e18_per_ohm_m_s": {"300 K": [0.035, 0.35, 3.4, 29], "600 K": [0.031, 0.31, 3.0, 27], "900 K": [0.027, 0.27, 2.7, 24]}, "conductivity_over_relaxation_time_by_axis_1e18_per_ohm_m_s": {"best conducting": {"300 K": [0.072, 0.71, 7.0, 60], "600 K": [0.064, 0.64, 6.3, 56], "900 K": [0.056, 0.56, 5.5, 49]}, "second": {"300 K": [0.027, 0.26, 2.5, 17], "600 K": [0.021, 0.2, 2.0, 16], "900 K": [0.017, 0.17, 1.7, 14]}, "third": {"300 K": [0.0072, 0.072, 0.75, 8.7], "600 K": [0.0083, 0.083, 0.84, 8.8], "900 K": [0.0086, 0.086, 0.86, 8.7]}}, "undoped_seebeck_coefficient_microvolt_per_K": {"900 K": -545}, "undoped_seebeck_coefficient_with_scattering_by_density_of_states_microvolt_per_K": {"900 K": -926}, "undoped_seebeck_coefficient_by_axis_microvolt_per_K": {"best conducting": {"900 K": -334}, "second": {"900 K": -716}, "third": {"900 K": -758}}, "undoped_conductivity_over_relaxation_time_1e18_per_ohm_m_s": {"900 K": 0.00019}, "undoped_conductivity_over_relaxation_time_by_axis_1e18_per_ohm_m_s": {"best conducting": {"900 K": 0.00027}, "second": {"900 K": 0.00017}, "third": {"900 K": 0.00014}}, "undoped_carriers_of_each_sign_per_cm3": {"900 K": 1500000000000000.0}, "fermi_level_below_the_valence_band_top_eV": {"300 K": [-0.11, -0.05, 0.02, 0.15], "600 K": [-0.28, -0.16, -0.03, 0.14], "900 K": [-0.47, -0.3, -0.11, 0.11]}, "conductivity_mass_in_electron_masses": {"300 K": [0.8, 0.8, 0.82, 0.98], "600 K": [0.91, 0.91, 0.93, 1.1], "900 K": [1.0, 1.0, 1.0, 1.2]}, "seebeck_mass_in_electron_masses": {"300 K": [2.1, 2.1, 2.1, 2.2], "600 K": [2.2, 2.2, 2.2, 2.2], "900 K": [2.1, 2.1, 2.1, 2.1]}, "highest_power_factor_over_relaxation_time_1e10_W_per_m_K2_s": {"300 K": 16, "600 K": 38, "900 K": 57}, "doping_at_that_power_factor_per_cm3": {"300 K": 3e+20, "600 K": 6e+20, "900 K": 8e+20}, "seebeck_coefficient_at_that_power_factor_microvolt_per_K": {"300 K": 133, "600 K": 152, "900 K": 167}, "gap_of_these_bands_eV": 1.7}, "ground_state": {"method": "r²SCAN", "program": "dft", "energy_above_hull_meV_per_atom": 58, "magnetic_order": "none"}, "notes_on_the_results": {"notes": ["The bands are r²SCAN's, corrected by a fit to HSE06's own levels at 44 k-points. Near the edges the fit misses a point that is left out of it by about 5 meV, on average.", "The bands have a gap of 1.70 eV, against a gap of 1.02 eV in r²SCAN with spin–orbit coupling.", "Within 0.3 eV of their top, the valence bands have maxima at a point near k = (0.69, 0, −0.17) (2 valleys), at Γ (one valley, 0.04 eV lower) and at Γ (one valley, 0.17 eV lower). Here k is in the reciprocal axes of the conventional cell. Valleys with a barrier of under 15 meV between them count as one.", "The undoped values hang on the gap, and the coefficient above all on the assumption that electrons and holes have the same relaxation time. At 900 K they hold only for a perfect crystal, since a real one's defects can outnumber so few carriers. At 900 K the coefficient can be tens of μV/K off, since the sums count no state over 18 kT from the Fermi level. At 300 and 600 K the gap is too wide for the sums to give them."]}, "run_times": {"this_property": ["r²SCAN+SOC single point with band energies, 8 runs (8 atoms, 60 k-points): from 11 s (bands at 5 k-points) to 38 s (bands at 132 k-points) on 16 vCPUs (AMD EPYC), summing to 3.2 min.", "Gaussian-process model of a hybrid's correction to the bands, 3 runs: 3 to 4 s each on 4 vCPUs (AMD EPYC), summing to 10 s.", "HSE06+SOC single point with band energies, 2 runs (8 atoms, 3×3×3 k-mesh, light settings): 84 s (bands at 15 k-points) and 1.9 min (bands at 19 k-points) on 16 vCPUs (AMD EPYC).", "BoltzTraP2, band interpolation and Boltzmann transport (8 atoms, 12 bands, 524 irreducible k-points): 44 s on 4 vCPUs (AMD EPYC).", "BoltzTraP2, band interpolation and search for valleys (8 atoms, 12 bands, 524 irreducible k-points): 42 s on 4 vCPUs (AMD EPYC).", "Together these used 1.9 vCPU-hours."]}}